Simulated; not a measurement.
{"formula": "Y2Cu2O2SeS", "space_group": "P4mm", "property": "dielectric response", "method": {"name": "r²SCAN perturbation theory, at 0 K", "program": "dft"}, "notes": ["Our six compounds of Cu had electronic permittivities 15 to 38% too high.", "The indices and the reflectance, at normal incidence, hold well below the gap and above the vibrations, and the polarisability is by Clausius and Mossotti's relation. A single permittivity is a mean over directions, and the single index and the reflectance follow from the mean electronic permittivity. The principal indices are listed lowest first, and the birefringence is their spread.", "Tensors have x along a and y in the plane of a and b, and a Born tensor is that of the atom at its site's listed position, with a row for each direction of the field. An element's sites are numbered in the structure's order.", "The listed frequencies are harmonic, at Γ and transverse, with each degenerate set given once. Stability away from Γ wasn't calculated.", "The static permittivity is for a cell that keeps its shape, so it leaves out any part from a piezoelectric strain.", "The remaining notes are on the crystal's structure and ground state.", "r²SCAN puts Cu's and Ag's filled d levels too high, so such a compound's gap is typically 0.6 to 1.1 eV too narrow, and can close."], "caution": "Some of these results are doubtful; see the notes after them.", "values": {"static_permittivity": 20.1, "electronic_permittivity": 6.73, "ionic_permittivity": 13.3, "refractive_index": 2.59, "principal_refractive_indices": [2.448, 2.665, 2.665], "birefringence": 0.217, "reflectance_below_the_gap": 0.197, "electronic_polarisability_Å3_per_formula_unit": 19.8, "static_permittivity_tensor": [[23.1, 0, 0], [0, 23.1, 0], [0, 0, 13.9]], "electronic_permittivity_tensor": [[7.1, 0, 0], [0, 7.1, 0], [0, 0, 5.99]], "born_charges_e": [{"site": "Y1", "mean": 4.43, "tensor": [[4.39, 0, 0], [0, 4.39, 0], [0, 0, 4.51]]}, {"site": "Y2", "mean": 4.32, "tensor": [[4.35, 0, 0], [0, 4.35, 0], [0, 0, 4.27]]}, {"site": "Cu", "mean": 0.78, "tensor": [[0.96, 0, 0], [0, 0.87, 0], [0, 0, 0.51]]}, {"site": "O", "mean": -3.01, "tensor": [[-2.91, 0, 0], [0, -2.91, 0], [0, 0, -3.22]]}, {"site": "Se", "mean": -2.17, "tensor": [[-2.41, 0, 0], [0, -2.41, 0], [0, 0, -1.69]]}, {"site": "S", "mean": -2.12, "tensor": [[-2.34, 0, 0], [0, -2.34, 0], [0, 0, -1.68]]}], "infrared_active_frequencies_cm-1": [55, 84, 105, 107, 158, 161, 209, 238, 266, 381, 496, 540], "permittivity_that_each_adds": [1.48, 0.08, 5.85, 0.43, 0.03, 1.1, 0.83, 0.17, 0.18, 2.42, 0.76, 0.0], "other_optical_frequencies_cm-1": [89, 361], "highest_polar_longitudinal_frequency_cm-1": 590}, "structure": {"cell": {"a": 3.842, "c": 8.544}, "sites": [["Y", "1a", 0, 0, 0], ["Y", "1b", 0.5, 0.5, 0.2635], ["Cu", "2c", 0.5, 0, 0.6544], ["O", "2c", 0.5, 0, 0.1316], ["Se", "1a", 0, 0, 0.46], ["S", "1b", 0.5, 0.5, 0.8146]], "relaxed_in": "r²SCAN", "starting_structure": "a calculated one from the Open Quantum Materials Database"}, "ground_state": {"method": "r²SCAN", "program": "dft", "energy_above_hull_meV_per_atom": 42, "magnetic_order": "none"}, "notes_on_the_results": {"notes": ["The k-mesh may be coarse for the vibrations. It wasn't refined further, since a small error in their forces would change the static permittivity by under 4%.", "Of the 13.3 that the ions add to the mean permittivity, 5.85 comes from the vibration at 105 cm⁻¹ (kinetic energy 61% Se and 23% Cu), 2.42 from that at 381 cm⁻¹ (87% O and 13% Y) and 1.48 from that at 55 cm⁻¹ (52% Cu and 40% Y). The polar vibrations' mean frequency, weighted by what each adds and taken over inverse squares, is 107 cm⁻¹.", "The lowest optical vibration's kinetic energy is 52% Cu and 40% Y, and the highest one's 99% O."], "on_the_method": {"known_error": "In our tests against measurements, in r²SCAN, electronic permittivities over 5, in transition metals' compounds, were typically 16% too high (12 crystals), and static ones from 20 to 40 were 16% off (20, mostly measured at room temperature)."}}, "run_times": {"this_property": ["r²SCAN DFPT Γ-point phonons, permittivity and Born charges with their ground state (8 atoms, 128 k-points, further k-points of its own for the field's response): 32 s on 16 vCPUs (AMD EPYC)."]}}